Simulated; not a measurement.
{"formula": "Ag5O2(PO4)2", "space_group": "P-1", "property": "magnetic ground state among collinear orders", "method": {"name": "r²SCAN", "program": "dft", "known_error": "On insulators without a U in our tests, it told rightly whether a magnet has a net moment or is an antiferromagnet in 124 of 135, missed measured ordered moments by 0.4 μB on average, and gave an order to 9 of 22 that really have none. Its competing phases and elements may have used one too. Put on one zero, their energies agreed within 0.13 meV per atom in nine of ten, but about one magnetic run in fifty ended in another state."}, "notes": ["The moments are spins alone, and a site's is that within a sphere whose radius is about 0.4 of its atom's shortest bond.", "A label such as Ag2 counts that element's sites, in the structure's order."], "caution": "Some of these results are doubtful; see the notes after them.", "values": {"magnetic_order": "antiferromagnetic", "kind_of_order_is_decided_in_this_method": true, "net_moment_μB_per_formula_unit": 0.0, "site_moments_μB": {"Ag2": [0.27, -0.27], "Ag3": [0.04, -0.04], "O1": [0.06, -0.06], "O2": [0.06, -0.06], "O3": [0.05, -0.05]}, "list_of_orders": [{"order": "the ground state's order (spins opposed in none of the Ag2–Ag2 pairs at 3.69 Å and all at 4.75 Å)", "energy_meV_per_magnetic_atom": -4.2}, {"order": "spins opposed in all of the Ag2–Ag2 pairs at 3.69 Å and none at 4.75 Å", "energy_meV_per_magnetic_atom": -0.5}, {"order": "parallel spins", "energy_meV_per_magnetic_atom": 0}, {"order": "no moments", "energy_meV_per_magnetic_atom": 4.9}]}, "structure": {"cell": {"a": 5.294, "b": 5.854, "c": 7.965, "alpha": 98.49, "beta": 92.67, "gamma": 109.11}, "sites": [["Ag", "1a", 0, 0, 0], ["Ag", "2i", 0.0999, 0.2851, 0.6131], ["Ag", "2i", 0.3076, 0.6727, 0.0314], ["P", "2i", 0.4573, 0.1573, 0.2974], ["O", "2i", 0.0353, 0.4168, 0.8522], ["O", "2i", 0.1936, 0.0769, 0.3848], ["O", "2i", 0.323, 0.6469, 0.5797], ["O", "2i", 0.3858, 0.2602, 0.1359], ["O", "2i", 0.4525, 0.0636, 0.7651]], "relaxed_in": "r²SCAN", "starting_structure": "a calculated one from the Open Quantum Materials Database"}, "ground_state": {"method": "r²SCAN", "program": "dft", "energy_above_hull_meV_per_atom": 42}, "notes_on_the_results": {"notes": ["By their coarse meshes of k-points, the list's energies can be several meV off.", "Spins are parallel out to 3.69 Å, and opposed in all of the Ag2–Ag2 pairs at 4.75 Å and in all at 5.29 Å. The spins form (102) layers 1.0 to 1.9 Å apart, two up and two down.", "This is the lowest state found from 11 collinear starts. The list's distances and energies, per magnetic atom, are from rougher runs with fewer k-points, on the structure relaxed from parallel spins. With the full k-points, and relaxed only where that promised a gain, this state lies 5.0 meV per magnetic atom below parallel spins. Relaxing this order promised next to no gain, so its structure is the one to which the parallel start relaxed. The atoms that count as magnetic here are 2/5 of the Ag.", "In r²SCAN, a gap as narrow as this crystal's is often half the real one, or less."]}}